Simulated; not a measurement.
{"material": "HfO2 with Be on 3.12% of the cation sites and compensating vacancies on 1.56% of the O sites, as a (111) film at -2% biaxial strain", "series": ["HfO2 with 1 X on cation sites and 1 anion vacancy, in a cell of 32 formula units, as a (111) film at -2% strain: the element X changes", "Fluorite oxides with 1 Be on cation sites and 1 anion vacancy, in a cell of 32 formula units, as a (111) film at -2% strain: the host changes", "HfO2 with 1 Be on cation sites and 1 anion vacancy, in a cell of 32 formula units, as a (111) film: the strain changes"], "method": "Plane-wave PAW DFT in our DFT code, with static nuclei, in a neutral periodic cell of 32 formula units, Hf31BeO63. Structures were searched with the learned potential PET-MAD, which also proposed the steps, and relaxed on r²SCAN+rVV10's forces at the k-point (¼, ¼, ¼). Values in r²SCAN, PBEsol and LDA are each relaxed again in that functional, on its own lattice, and HSE06's are single points on the r²SCAN+rVV10 structures. Energies, gaps and charges are taken on four k-points that include Γ, after a search for lower electronic states, which also tries spin in the main method, and in the others if the gap is narrow. A gap is between the last filled and the first empty level there, a defect's included. The smooth cutoff is centred at 570 eV, or 510 eV in HSE06. The film is a bulk cell with no surfaces, whose plane is held at this strain from the same composition's stress-free polar phase (positive is tensile). It can stretch and shear out of that plane. The polar phase's long axis is a, its polar and spacer layers alternate along b, and its polar axis is c. Space groups are those of the pure oxides. The starting state was tested for a plateau by relaxing its atoms further, towards 0.001 eV/Å, and then its cell if they moved, and any fall of over 0.5 meV per formula unit was kept. The reversed states and any minimum on a route weren't tested so. The cations are in one fixed quasi-random arrangement. Coordinations are Hoppe's effective ones, with their weighted bond lengths. The dopants' and vacancies' sites aren't searched again in the reversed state, so it can differ in energy. Uniform reversal is a climbing elastic band on which the rows of anions along c are held in step, as is the ions' net shift along a and b. The atoms are otherwise free. A barrier is its top over the starting state. That top wasn't tested for a second unstable direction, so a lower way may lie beside it. The polarisation is half the charge that a reversal moves along c, by Berry phases. Those phases, and the images' and the reversed state's energies, are at (¼, ¼, ¼). The steepest slope is the field along c at which the band's own path would run downhill throughout. Nothing is relaxed in a field, so it only estimates the intrinsic coercive field. Real films switch by nuclei and moving walls, at lower fields. The free path holds no atoms, and its barrier depends on the cell's size. It was searched with PET-MAD, on which its way between the saddles rests. The other methods have only the saddle that is highest in the main one.", "known_errors": ["The checks against measurements give mean differences, for r²SCAN+rVV10 unless another method is named. Our marks were set beforehand. A value's is in brackets, and changes between compositions or stresses have to be within 50% of their size, with 80% going the right way.", "The polarisation by the tetragonal route, against spontaneous ones inferred from Y-doped HfO2 films: 12% off on 3 values (mark 20%). This met our marks.", "That polarisation, against √3 times the remanent one of (111) HfO2 films with Ce, Y or Zr: 2.1 times as large on 5 values (mark 20%); the changes are 46% off; 2 of 2 go the right way. This missed our marks. A remanent value counts only the part of a film that is polar and switches.", "The steepest slope of a uniform reversal's energy against its polarisation, on the route where it's least, against the coercive fields along c of (111) HfO2 films with Ce, Y or Zr: 7.7 times as large on 5 values (mark 50%). This missed our marks. Films switch by nuclei and moving walls.", "Barriers have no measured values. Other dopants weren't checked, nor the effects of vacancies or strain.", "VASP's r²SCAN+rVV10 differs by 4% on 22 barriers (of 74 meV per formula unit on average).", "In undoped crystals, on 24 barriers (of 106 meV per formula unit on average), the differences from the RPA are 5% for r²SCAN+rVV10, 7% for r²SCAN, 5% for PBEsol, 9% for LDA and 12% for HSE06.", "The free path is searched twice, the second time harder, and the lower sound one is kept. ", "Our DFT code warns that the Berry phases' mesh is coarse, but 2×2×4 k-points changed 15 polarisations by 0.3% at most.", "Another quasi-random arrangement of the dopants changed 48 uniform barriers by 11% on average, and 37 meV per formula unit at most."], "starting_state": {"r²SCAN+rVV10": {"a_b_c_A": [5.189, 4.993, 4.989], "angles_deg": [88.6, 88.7, 88.6], "volume_per_cation_site_A3": 32.29, "by_element": {"Be": {"coordination": 3.0, "bond_A": 1.565, "bader_charge_e": 1.76}, "Hf": {"coordination": 6.7, "bond_A": 2.112, "bader_charge_e": 2.72}, "O": {"coordination": 3.3, "bond_A": 2.087, "bader_charge_e": -1.37}}, "mean_anion_shifts_from_fluorite_A": {"tetragonal_along_a": 0.349, "polar_along_c": 0.285, "antipolar_along_c": 0.298}, "mean_stress_in_the_plane_GPa": -8.8}, "gap_eV": {"r²SCAN+rVV10": 4.16, "HSE06": 5.33}}, "uniform_reversal": {"by the tetragonal structure": {"motion": "The threefold oxygens go back through their fluorite sites, and the same layers end polar.", "barrier_meV_per_formula_unit": {"r²SCAN+rVV10": 53.3, "r²SCAN": 48.9, "HSE06": 40.3}, "polarisation_uC_per_cm2": {"r²SCAN+rVV10": 53.9, "r²SCAN": 51.7, "PBEsol": 53.9, "LDA": 56.6}, "steepest_slope_as_a_field_there_and_back_MV_per_cm": {"r²SCAN+rVV10": [15.1, 14.3], "PBEsol": [13.7, 14.7], "LDA": [14.5, 15.4]}, "reversed_state's_energy_meV_per_formula_unit": {"r²SCAN+rVV10": -1.5, "r²SCAN": -2.8, "LDA": -2.6}, "no_field": "In r²SCAN the band takes another way, or is too irregular for one.", "r²SCAN+rVV10": {"tetragonal_minimum": "a distorted one, in which only 44% of the Hf and Zr that could have eight bonds keep them", "polarisation_normal_to_the_film_uC_per_cm2": 32.2, "anions'_mean_travel_against_the_cations_A": 0.561, "effective_charge_of_an_anion_over_that_travel_e": -1.97, "images": {"charge_switched_uC_per_cm2": [0.0, 8.2, 18.0, 30.4, 41.0, 52.0, 57.8, 70.4, 83.8, 91.0, 98.3, 106.6, 107.7], "energy_meV_per_formula_unit": [0.0, 14.5, 42.3, 53.5, 43.5, 13.2, 1.3, 13.0, 24.3, 19.8, 11.4, 8.0, -1.5], "largest_force_left_eV_per_A": 0.07}}, "top": {"r²SCAN+rVV10": {"a_b_c_A": [5.195, 5.039, 5.018], "angles_deg": [87.8, 88.3, 88.1], "volume_per_cation_site_A3": 32.78, "by_element": {"Be": {"coordination": 3.0, "bond_A": 1.559, "bader_charge_e": 1.76}, "Hf": {"coordination": 6.4, "bond_A": 2.109, "bader_charge_e": 2.73}, "O": {"coordination": 3.1, "bond_A": 2.087, "bader_charge_e": -1.37}}, "mean_anion_shifts_from_fluorite_A": {"tetragonal_along_a": 0.301, "polar_along_c": 0.124, "antipolar_along_c": 0.114}, "mean_stress_in_the_plane_GPa": -6.3}, "gap_eV": {"r²SCAN+rVV10": 4.81, "HSE06": 6.02}}}, "with the layers changing roles": {"motion": "The spacer layers turn polar as the polar ones turn into spacers. Halfway is the Pbcn structure, or the tetragonal one where the antipolar shift vanishes.", "barrier_meV_per_formula_unit": {"r²SCAN+rVV10": 54.9, "r²SCAN": 49.6, "HSE06": 40.8}, "polarisation_uC_per_cm2": {"r²SCAN+rVV10": 51.7, "r²SCAN": 49.7, "PBEsol": 51.8, "LDA": 54.1}, "steepest_slope_as_a_field_there_and_back_MV_per_cm": {"r²SCAN": [12.9, 21.5], "PBEsol": [12.9, 20.2], "LDA": [13.7, 15.4]}, "reversed_state's_energy_meV_per_formula_unit": {"r²SCAN+rVV10": -3.3, "r²SCAN": -4.5, "PBEsol": -5.1, "LDA": -5.3}, "no_field": "In r²SCAN+rVV10 the band takes another way, or is too irregular for one.", "antipolar_shift_near_halfway_A": {"r²SCAN+rVV10": 0.01, "r²SCAN": -0.01, "PBEsol": -0.01, "LDA": -0.01}, "r²SCAN+rVV10": {"polarisation_normal_to_the_film_uC_per_cm2": 31.0, "anions'_mean_travel_against_the_cations_A": 0.531, "effective_charge_of_an_anion_over_that_travel_e": -1.99, "images": {"charge_switched_uC_per_cm2": [0.0, 7.2, 14.8, 23.9, 36.1, 46.2, 51.0, 51.8, 59.3, 68.3, 74.1, 71.7, 76.5, 83.5, 89.6, 96.0, 103.4], "energy_meV_per_formula_unit": [0.0, 10.9, 32.3, 49.1, 55.1, 52.2, 43.6, 42.9, 47.0, 49.8, 44.4, 34.8, 21.9, 6.4, -3.3], "largest_force_left_eV_per_A": 0.07}}, "top": {"r²SCAN+rVV10": {"a_b_c_A": [5.206, 5.036, 5.022], "angles_deg": [87.8, 88.1, 88.0], "volume_per_cation_site_A3": 32.86, "by_element": {"Be": {"coordination": 3.0, "bond_A": 1.577, "bader_charge_e": 1.76}, "Hf": {"coordination": 6.3, "bond_A": 2.111, "bader_charge_e": 2.73}, "O": {"coordination": 3.1, "bond_A": 2.089, "bader_charge_e": -1.37}}, "mean_anion_shifts_from_fluorite_A": {"tetragonal_along_a": 0.298, "polar_along_c": 0.095, "antipolar_along_c": 0.105}, "mean_stress_in_the_plane_GPa": -5.3}, "gap_eV": {"r²SCAN+rVV10": 4.67, "HSE06": 5.88}}}, "across the cation planes": {"motion": "The threefold oxygens go on through a plane of cations, by the Pbcm structure. That moves charge the opposite way to the other two routes.", "barrier_meV_per_formula_unit": {"r²SCAN+rVV10": 145.9, "r²SCAN": 161.0, "PBEsol": 144.1, "LDA": 136.8, "HSE06": 170.3}, "polarisation_uC_per_cm2": {"r²SCAN+rVV10": 68.0, "r²SCAN": 69.3, "PBEsol": 68.0, "LDA": 67.7}, "steepest_slope_as_a_field_there_and_back_MV_per_cm": {"r²SCAN+rVV10": [23.0, 17.1], "r²SCAN": [23.9, 18.2], "PBEsol": [22.4, 17.5], "LDA": [22.4, 17.6]}, "reversed_state's_energy_meV_per_formula_unit": {"r²SCAN+rVV10": 10.2, "r²SCAN": 11.5, "PBEsol": 9.4, "LDA": 8.5}, "r²SCAN+rVV10": {"polarisation_normal_to_the_film_uC_per_cm2": 40.7, "anions'_mean_travel_against_the_cations_A": 0.685, "effective_charge_of_an_anion_over_that_travel_e": -2.03, "images": {"charge_switched_uC_per_cm2": [0.0, 7.3, 15.7, 28.7, 47.2, 71.1, 87.6, 103.4, 117.5, 128.6, 136.0], "energy_meV_per_formula_unit": [0.0, 18.0, 52.4, 87.4, 131.0, 145.9, 136.3, 99.6, 52.5, 20.0, 10.2], "largest_force_left_eV_per_A": 0.06}}, "top": {"r²SCAN+rVV10": {"a_b_c_A": [5.193, 4.958, 4.936], "angles_deg": [89.7, 89.2, 89.0], "volume_per_cation_site_A3": 31.76, "by_element": {"Be": {"coordination": 2.9, "bond_A": 1.57, "bader_charge_e": 1.76}, "Hf": {"coordination": 6.3, "bond_A": 2.111, "bader_charge_e": 2.71}, "O": {"coordination": 3.1, "bond_A": 2.082, "bader_charge_e": -1.36}}, "mean_anion_shifts_from_fluorite_A": {"tetragonal_along_a": 0.395, "polar_along_c": 0.644, "antipolar_along_c": 0.629}, "mean_stress_in_the_plane_GPa": -4.9}, "gap_eV": {"r²SCAN+rVV10": 3.72, "HSE06": 4.89}}}}, "easiest_uniform_route": {"r²SCAN+rVV10": "by the tetragonal structure or with the layers changing roles (within 2 meV)", "r²SCAN": "by the tetragonal structure or with the layers changing roles (within 2 meV)", "LDA": "by the tetragonal structure or with the layers changing roles (within 2 meV)", "HSE06": "by the tetragonal structure or with the layers changing roles (within 2 meV)"}, "lowest_free_path_found": {"search": "PET-MAD relaxed 14 paths, towards 3 reversed states. The one that was kept, by its r²SCAN+rVV10 top, began as the route across the cation planes, taken by single rows of oxygen. It has 7 high summits in PET-MAD, of which r²SCAN+rVV10 refined 1.", "barrier_meV_per_formula_unit": {"r²SCAN+rVV10": 36.1, "HSE06": 36.4}, "PET-MAD": {"deepest_well_on_the_way_under_both_polar_states_meV_per_formula_unit": 17}, "r²SCAN+rVV10": {"barrier_eV_per_cell": 1.16, "barrier_over_the_lowest_uniform_one": 0.68, "rows_of_oxygen_at_the_top": {"under a fifth of the way": 0, "on their way": 4, "over four fifths of the way": 4}}, "top": {"r²SCAN+rVV10": {"a_b_c_A": [5.148, 5.019, 5.046], "angles_deg": [87.7, 88.5, 88.8], "volume_per_cation_site_A3": 32.55, "by_element": {"Be": {"coordination": 3.0, "bond_A": 1.574, "bader_charge_e": 1.76}, "Hf": {"coordination": 6.6, "bond_A": 2.114, "bader_charge_e": 2.72}, "O": {"coordination": 3.2, "bond_A": 2.088, "bader_charge_e": -1.37}}, "mean_anion_shifts_from_fluorite_A": {"tetragonal_along_a": 0.32, "polar_along_c": 0.859, "antipolar_along_c": 0.855}, "mean_stress_in_the_plane_GPa": -5.3}, "gap_eV": {"r²SCAN+rVV10": 4.07, "HSE06": 5.22}}}, "changes": {"from": "HfO2 with Be on 3.12% of the cation sites and compensating vacancies on 1.56% of the O sites, as a (111) film at 0% biaxial strain", "the barrier to uniform reversal by the tetragonal structure, in meV per formula unit": {"r²SCAN+rVV10": -5.9, "r²SCAN": -8.0, "HSE06": -14.6, "methods_agree_on_the_sign": "yes"}, "the barrier to uniform reversal with the layers changing roles, in meV per formula unit": "Not compared, as the two cases' bands pass by different structures halfway.", "the barrier to uniform reversal across the cation planes, in meV per formula unit": {"r²SCAN+rVV10": -29.6, "r²SCAN": -29.2, "PBEsol": -28.3, "LDA": -29.8, "HSE06": -32.8, "methods_agree_on_the_sign": "yes"}, "the barrier on the lowest free path found, in meV per formula unit": {"r²SCAN+rVV10": -12.1, "PBEsol": -9.4, "LDA": -7.1, "HSE06": -8.7, "methods_agree_on_the_sign": "yes", "note": "The two paths lead to different reversed states, by different routes, which the methods can rank differently."}, "the polarisation that reverses by the tetragonal structure, in μC/cm²": {"r²SCAN+rVV10": 3.6, "PBEsol": 3.3, "LDA": 3.4, "methods_agree_on_the_sign": "yes"}, "the polarisation that reverses across the cation planes, in μC/cm²": {"r²SCAN+rVV10": -2.2, "r²SCAN": -2.2, "PBEsol": -2.1, "LDA": -2.0, "methods_agree_on_the_sign": "yes"}}, "r²SCAN+rVV10_structure_at_the_top_by_the_tetragonal_structure": {"cell_A": [[10.386, 0.212, 0.169], [0.132, 10.075, 0.169], [0.132, 0.212, 10.034]], "fractional_positions": {"Be": "0.0361 0.9213 0.9943", "Hf": "0.0086 0.0004 0.5092; 0.0075 0.2704 0.2741; 0.9920 0.2348 0.7670; 0.0067 0.5106 0.0026; 0.0069 0.5015 0.5191; 0.9926 0.7615 0.2540; 0.9903 0.7489 0.7630; 0.2318 0.0145 0.2510; 0.2558 0.0200 0.7763; 0.2661 0.2515 0.0104; 0.2526 0.2447 0.5172; 0.2338 0.5142 0.2547; 0.2493 0.5059 0.7637; 0.2666 0.7519 0.0045; 0.2455 0.7531 0.5147; 0.5163 0.0060 0.0124; 0.4885 0.9928 0.5107; 0.4941 0.2483 0.2616; 0.4966 0.2537 0.7542; 0.5137 0.5086 0.0033; 0.4935 0.4986 0.5029; 0.4810 0.7409 0.2584; 0.4891 0.7504 0.7500; 0.7350 0.9923 0.2806; 0.7426 0.0202 0.7662; 0.7547 0.2587 0.0082; 0.7614 0.2506 0.5060; 0.7480 0.5061 0.2656; 0.7422 0.5152 0.7512; 0.7614 0.7496 0.0157; 0.7656 0.7561 0.5205", "O": "0.1427 0.1672 0.1501; 0.1040 0.1348 0.3971; 0.1420 0.1132 0.6389; 0.1334 0.1578 0.8837; 0.0795 0.4224 0.1696; 0.1522 0.3817 0.4020; 0.0957 0.3742 0.6603; 0.1733 0.4097 0.9275; 0.1430 0.6598 0.1367; 0.0929 0.6323 0.3869; 0.1433 0.6164 0.6329; 0.1124 0.6417 0.8836; 0.0679 0.9188 0.1438; 0.1493 0.8819 0.3844; 0.0916 0.8621 0.6322; 0.1605 0.8939 0.9023; 0.4002 0.1192 0.1412; 0.3445 0.1063 0.3919; 0.3955 0.1253 0.6398; 0.3724 0.1205 0.8916; 0.3367 0.3637 0.1655; 0.4079 0.3493 0.4137; 0.3414 0.3655 0.6546; 0.4178 0.3685 0.9050; 0.3920 0.6177 0.1294; 0.3421 0.6124 0.3846; 0.3914 0.6244 0.6292; 0.3619 0.6232 0.8776; 0.3277 0.8629 0.1584; 0.4048 0.8477 0.4139; 0.3355 0.8705 0.6557; 0.4185 0.8667 0.9095; 0.6668 0.1224 0.1398; 0.5981 0.1223 0.3950; 0.6481 0.1550 0.6460; 0.6087 0.1484 0.8954; 0.5939 0.3747 0.1403; 0.6515 0.3754 0.3943; 0.5889 0.4068 0.6567; 0.6680 0.4015 0.9007; 0.6446 0.6241 0.1315; 0.5948 0.6175 0.3755; 0.6394 0.6489 0.6323; 0.6086 0.6471 0.8829; 0.5800 0.8871 0.1688; 0.6455 0.8776 0.4205; 0.5844 0.9099 0.6730; 0.6737 0.9035 0.9203; 0.8568 0.1291 0.3612; 0.8937 0.1174 0.6290; 0.8550 0.1260 0.8872; 0.8442 0.3394 0.1643; 0.9030 0.3760 0.4104; 0.8401 0.3662 0.6544; 0.9225 0.3614 0.9119; 0.8959 0.6159 0.1429; 0.8444 0.6225 0.3939; 0.8949 0.6218 0.6424; 0.8558 0.6165 0.8883; 0.8248 0.8526 0.1722; 0.8994 0.8751 0.4073; 0.8379 0.8663 0.6703; 0.9265 0.8517 0.9263"}}, "run_times": ["tighter r²SCAN+rVV10 relaxations of the phases in our DFT code, 6 runs (95 atoms): 77 to 641 s each on 8 vCPUs (AMD EPYC 9755, Intel Xeon).", "one route's r²SCAN+rVV10 relaxations and elastic bands in our DFT code, with starts and steps from PET-MAD, 4 runs (95 atoms): 1,451 to 2,858 s each on 8 vCPUs (AMD EPYC 9755).", "a search for paths with PET-MAD, and its r²SCAN+rVV10 saddles in our DFT code, 2 runs (95 atoms): 1,200 to 2,510 s each on 16 vCPUs (AMD EPYC 9755, Intel Xeon 6975P-C).", "r²SCAN+rVV10 single points in our DFT code, with a search for lower electronic states and Bader charges (95 atoms): 2,849 s on 8 vCPUs (AMD EPYC 9755).", "the phases, bands and saddle relaxed again in r²SCAN, in our DFT code, with steps from PET-MAD (95 atoms): 4,388 s on 8 vCPUs (AMD EPYC 9755).", "tighter r²SCAN relaxations of the phases in our DFT code (95 atoms): 461 s on 8 vCPUs (AMD EPYC 9755).", "r²SCAN single points in our DFT code, with a search for lower electronic states (95 atoms): 1,328 s on 8 vCPUs (AMD EPYC 9755).", "the phases, bands and saddle relaxed again in PBEsol, in our DFT code, with steps from PET-MAD (95 atoms): 2,514 s on 8 vCPUs (AMD EPYC 9755).", "tighter PBEsol relaxations of the phases in our DFT code (95 atoms): 332 s on 8 vCPUs (AMD EPYC 9755).", "PBEsol single points in our DFT code, with a search for lower electronic states (95 atoms): 314 s on 8 vCPUs (AMD EPYC 9755).", "the phases, bands and saddle relaxed again in LDA, in our DFT code, with steps from PET-MAD (95 atoms): 2,573 s on 8 vCPUs (AMD EPYC 9755).", "tighter LDA relaxations of the phases in our DFT code (95 atoms): 235 s on 8 vCPUs (AMD EPYC 9755).", "LDA single points in our DFT code, with a search for lower electronic states (95 atoms): 253 s on 8 vCPUs (AMD EPYC 9755).", "HSE06 single points in our DFT code, with a search for lower electronic states (95 atoms): 81 s on one H100.", "r²SCAN+rVV10 single points in our DFT code, with a search for lower electronic states and Berry phases (95 atoms): 3,462 s on 8 vCPUs (AMD EPYC 9755).", "r²SCAN single points in our DFT code, with a search for lower electronic states and Berry phases (95 atoms): 3,388 s on 8 vCPUs (AMD EPYC 9755).", "PBEsol single points in our DFT code, with a search for lower electronic states and Berry phases (95 atoms): 936 s on 8 vCPUs (AMD EPYC 9755).", "LDA single points in our DFT code, with a search for lower electronic states and Berry phases (95 atoms): 910 s on 8 vCPUs (AMD EPYC 9755)."]}